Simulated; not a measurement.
{"formula": "Sb2O3", "space_group": "Pccn", "property": "point defect", "of": {"defect": "interstitial Cu"}, "method": {"name": "r²SCAN supercell at one k-point, searched from several starting structures in PBEsol, relaxed in VASP, given its energies by single points in our DFT code, corrected for its size, and set against HSE06's band edges", "program": "VASP 6.6.1 for the supercells' structures, with our DFT code for their energies, our DFT code for the band edges and the permittivity, and pydefect 0.10.1 for the correction", "known_error": "Twenty-nine levels of Ti to Cu, nearly all in tetrahedral semiconductors, were 0.2 eV from measured ones on average, but both in gaps of over 3.5 eV were 0.8 too high; formation energies were 0.5 eV off for Schottky and Frenkel pairs, nearly all in halides, and a like calculation of neutral oxygen vacancies was 0.8 eV off. All those tests but the oxygen vacancies' had VASP's energies for the supercells, and not our DFT code's. The cells weren't relaxed again in our DFT code, which would usually change the energies only slightly. A capture's relaxation and emission peak are more sensitive to that."}, "notes": ["Charges from +3 to −1 were calculated, in a supercell of 80 atoms whose images lie 10.9 Å apart. There, at one mean-value k-point, away from Γ, VASP relaxed 15 defect structures with PBEsol, and then, with r²SCAN, the best at each charge that the defect held. A relaxation stops, often at its first step in the second functional, once it is predicted to gain under 4 meV more in the first or 8 meV in the second, and that gain is counted. One that runs out of steps may have up to 50 meV left. The size correction (after Kumagai and Oba) uses a static permittivity taken as 13 to over 200 by axis. In our DFT code's perturbation theory with r²SCAN a polar vibration is too near zero in frequency to fix the permittivity, and that vibration is taken as real and very soft.", "Where Cu has a partly filled d or f shell, its levels are less sure, since r²SCAN misplaces such a shell.", "The remaining notes are on the crystal's structure and ground state.", "The gap in r²SCAN is typically 20 to 30% too narrow, by our tests."], "caution": "Some of these results are doubtful; see the notes after them.", "structure": {"cell": {"a": 5.029, "b": 12.519, "c": 5.438}, "sites": [["Sb", "8e", 0.0465, 0.1274, 0.1786], ["O", "4c", 0.25, 0.25, 0.5247], ["O", "8e", 0.152, 0.0592, 0.8567]], "relaxed_in": "r²SCAN", "starting_structure": "a measured one from the Crystallography Open Database"}, "values": {"host_band_gap_eV": 3.19, "stable_charges": null, "transition_levels": [{"charges": "+2/+1", "above_valence_band_eV": 0.76, "below_conduction_band_eV": 2.44}, {"charges": "+1/-1", "above_valence_band_eV": null, "below_conduction_band_eV": null}], "formation_energy_with_fermi_level_at_valence_band_top_eV": {"+3": -1.0, "+2": -1.02, "+1": -0.26, "0": null, "-1": 4.89}, "formation_energy_with_fermi_level_in_mid_gap_eV": 1.33, "growth_for_these_energies": {"favours_the_defect": "most", "chemical_potentials_from_elements_at_0_K_eV": {"Cu": 0.0}, "in_equilibrium_with": ["elemental Cu"]}, "unpaired_electrons": {"+2": 1, "+1": 0, "-1": 0}}, "ground_state": {"method": "r²SCAN", "program": "our DFT code", "energy_above_hull_meV_per_atom": 0, "magnetic_order": "none"}, "notes_on_the_results": {"notes": ["Aligned by the mean electrostatic potential, HSE06's valence-band top lies 0.38 eV below r²SCAN's, and its conduction-band bottom 0.20 eV above r²SCAN's, whose gap is 2.61 eV with the supercell's settings. These values leave out spin–orbit coupling, which hardly changes the ground state's gap. Unless it is said below, a deep level stays put while those edges move, so its depth changes by that edge's shift.", "The formation energies and levels are from single points in our DFT code with r²SCAN, at the same k-point, on the structures that VASP relaxed: the perfect cell's and the defect's at charges of +3, +2, +1, 0 and −1. The elements' energies are our DFT code's too, as the chemical potentials are. The structures, the spins, the orbitals that decide which states count and the relaxation that follows a capture are VASP's. So are r²SCAN's own gap and band edges above.", "At a charge of +1, it has 2 O at 2.04 to 2.08 Å and 1 Sb at 2.37 Å. At a charge of +2, with one unpaired electron and 62% of the atoms' spin on one Cu, it has 4 O at 1.91 to 2.02 Å. At a charge of −1, it has 4 Sb at 2.59 to 2.61 Å and 2 O at 2.82 to 2.96 Å.", "With the Fermi level near enough to the valence-band top its energy is below zero, so it would form until it had pushed the Fermi level back.", "Each charge's spin was chosen at a k-point that splits degenerate levels, and in PBEsol unless another came close there, so a higher one may be the true one. Only its likeliest places were calculated, so a lower one may have been missed. Only the nearest neighbours are listed, so longer bonds may be left out. HSE06 often makes so wide a gap too narrow, by a few tenths of an eV or, in the widest, by over 2 eV, so levels may lie further from one edge or both than is given, and one just inside the true gap may be missed. The edges' error also passes into the formation energies of charged states, and of those with a shallow or localised carrier.", "Another form of this crystal is 2 meV per atom lower, so this one may be unstable to a distortion that this supercell can't hold.", "At some charges this defect may be lower with a carrier that traps itself beside it, since such a trap wasn't sought at every charge. So the values that this is likeliest to change aren't given, and the others are for the structures that were found.", "The remaining notes are on the crystal's structure and ground state.", "The crystal's relaxation moved far from the starting structure."]}, "run_times": {"this_property": ["Our DFT code, r²SCAN single point, 8 runs: from 8 s (20 atoms, 36 k-points) to 4.0 min (81 atoms, 1 k-point, spin-polarised, charged cell) on 4 vCPUs, summing to 15 min.", "Our DFT code, HSE06 single point (20 atoms, 36 k-points): 53 s on 16 vCPUs (AMD EPYC).", "Our DFT code, r²SCAN single point with band energies (20 atoms, 64 k-points, bands at 4 k-points): 12 s on 4 vCPUs (AMD EPYC).", "Our DFT code, r²SCAN DFPT Γ-point phonons, permittivity and Born charges with their ground state (20 atoms, 48 k-points, further k-points of its own for the field's response): 69 s on 16 vCPUs (AMD EPYC).", "Our DFT code, r²SCAN DFPT Γ-point phonons with their ground state (20 atoms, 160 k-points): 1.7 min on 16 vCPUs (AMD EPYC).", "pydefect, finite-size charge corrections, 18 runs: 3 to 5 s each on 4 vCPUs, summing to 75 s.", "Its runs, timed or not, include those on the perfect crystal, and any on an element, but not those behind its hull of competing phases."]}}